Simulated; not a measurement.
{"material": "P6₃mc MgTe(10-10) on Pnma GeSe(100)", "family": "junctions of semiconductors and insulators", "design": {"substrate": "GeSe", "film": "MgTe", "fit": 1}, "method": "One abrupt interface between two stoichiometric slabs in vacuum, at 0 K, with the film strained to the substrate. Indices are on the axes of each space group's standard setting. Each crystal was relaxed beforehand in r²SCAN+rVV10 in VASP. The learned potential PET-MAD ranked its faces and endings, and with D3 chose the arrangement, and but for magnetic metals and some other magnets set the film's thinning and inner displacements and each slab's far face, which DFT holds as they are. r²SCAN+rVV10 in our DFT code (PAW, 480 eV, dipole correction) relaxed up to 6 Å on each side of the interface, and the same atoms of each slab alone, for up to three pairs of endings. The values are those of the pair with the highest work of separation less the cost of its two cuts, which is the potential's less what the bare slabs gain in DFT. Band edges are those of the unstrained bulk crystals in HSE06, plus any spin–orbit shift from r²SCAN in VASP, lined up by the atoms' potentials in each slab's middle, and followed to the interface along any field there.", "check_against_measurements": {"summary": "The valence offsets were compared with published measurements on 103 pairs, whatever face was measured, and the conduction offsets on 40, many of them derived from measured gaps. They were 0.91 and 0.93 eV off (root mean square). Half of the valence offsets were within 0.38 eV, but 19 missed by over 1 eV, and the worst by 3.9 eV. Sorted afterwards, those with a face that is said to be made neutral by a partly filled plane, or with a warning of a field, did no better than predicting no change, and those with a gap of over 6 eV were about 1.2 eV off. The work and the dipole are unchecked. About a fifth of the library was added after this comparison: most of its magnets, ordered alloys and semimetals, every crystal of over 24 atoms, and those with Pr, Nd or a noble gas.", "properties": {"valence offset": {"bar": "missed, with a mean error in a change of 0.92 eV, against a bar of 0.35 and 1.76 for predicting no change", "least_change_taken_as_resolved": "0.95 eV"}, "conduction offset": {"bar": "missed, with a mean error in a change of 0.70 eV, against a bar of 0.35 and 1.42 for predicting no change", "least_change_taken_as_resolved": "0.95 eV"}}}, "warnings": ["Nothing tests how far the two crystals would react in time, or whether this interface could be grown. Other faces, endings or oxygen contents can give very different values."], "caution": "Some of these results are doubtful; see the notes after them.", "substrate": {"formula": "GeSe", "space_group": "Pnma", "lattice_lengths_A": [10.904, 3.785, 4.571], "face": "(100)", "cells_in_the_ending": 1, "outer_planes_before_relaxing": "GeSe, GeSe at 2.6 Å", "on_the_relaxed_bare_face": "each element's outermost atom lies at a depth of 0.0 Å for Ge and 0.2 Å for Se", "hse06_gap_eV": 1.33, "r2scan_rvv10_gap_without_spin_orbit_coupling_eV": 1.04, "spin_orbit_coupling_included": true, "bare_ionisation_energy_eV": 4.96, "bare_electron_affinity_eV": 3.63}, "film": {"formula": "MgTe", "space_group": "P6_3mc", "lattice_lengths_A": [4.554, 4.554, 7.436], "face": "(10-10)", "cells_in_the_ending": 1, "outer_planes_before_relaxing": "MgTe, MgTe at 1.3 Å", "on_the_relaxed_bare_face": "each element's outermost atom lies at a depth of 0.0 Å for Te and 0.9 Å for Mg", "note": "The lattice lengths are the unstrained crystal's, and the bare levels the strained film's.", "hse06_gap_eV": 3.11, "r2scan_rvv10_gap_without_spin_orbit_coupling_eV": 3.15, "spin_orbit_coupling_included": true, "bare_ionisation_energy_eV": 6.28, "bare_electron_affinity_eV": 3.17}, "fit": "1 cell of MgTe(10-10) on 2 of GeSe(100), with [1-210] along [001], in 34.6 Å² and 60 atoms; the film is strained by +1.8% and +0.4% in the plane and −1.0% along its normal", "values": {"valence_offset_eV": -0.8, "conduction_offset_eV": 0.98, "work_of_separation_J_per_m2": 0.38, "shortest_distance_across_A": 2.84, "interface_dipole_eV": 0.52, "alignment": "straddling (type I), with the lower conduction edge in GeSe and the higher valence edge in GeSe"}, "standard_errors": {}, "definitions": {"valence_offset_eV": "The film's valence edge less the substrate's.", "conduction_offset_eV": "The film's conduction edge less the substrate's.", "work_of_separation_J_per_m2": "The energy to part the interface into two relaxed slabs, with the film still strained.", "shortest_distance_across_A": "The shortest distance between an atom of the substrate and one of the film.", "interface_dipole_eV": "How far joining raises the film's levels against the substrate's, from where a common vacuum level puts them."}, "search": ["the learned potential PET-MAD, with D3's dispersion, relaxed 32 placings, and has a work of separation of 0.37 J/m² for this one", "GeSe ends, before relaxing and in one cell of its face, in GeSe, GeSe at 2.6 Å", "MgTe ends, before relaxing and in one cell of its face, in MgTe, MgTe at 1.3 Å"], "other_endings": [], "bonding": "shortest distance across 2.84 Å (Mg–Ge, the film's atom first); contacts within 1.17 times their covalent radii and 0.7 Å of both atoms' shortest: Mg–Ge 2.9 per nm² at 2.84 Å, Te–Ge 2.9 per nm² at 3.00 Å", "structure": {"cell_A": [[0.0, 4.571, 0.0], [-7.571, 0.0, 0.0], [0.0, 0.0, 57.6]], "symbols": "Ge Se Se Ge Ge Se Se Ge Ge Se Se Ge Ge Se Se Ge Ge Se Se Ge Ge Se Se Ge Ge Se Se Ge Ge Se Se Ge Ge Se Se Ge Ge Se Se Ge Mg Te Mg Te Mg Te Mg Te Mg Te Mg Te Mg Te Mg Te Mg Te Mg Te", "substrate_atoms": 40, "positions_from_the_learned_potential_A": [[-0.95, 2.82, 6.53], [-2.84, 4.54, 6.74], [-0.95, 2.26, 9.0], [-2.84, 0.55, 9.22], [-0.95, 4.04, 12.05], [-2.84, 2.34, 12.31], [-0.95, 0.05, 14.54], [-2.84, 1.75, 14.81], [-0.95, 2.82, 17.5], [-2.84, 4.52, 17.77], [-0.95, 2.23, 20.0], [-2.84, 0.53, 20.26], [-0.95, 4.04, 22.95], [-2.84, 2.34, 23.22], [-0.95, 0.05, 25.45], [-2.84, 1.75, 25.71], [-0.94, 2.87, 28.61], [-2.85, 0.03, 28.91], [-0.94, 2.36, 31.16], [-2.85, 0.77, 31.29], [-4.74, 2.82, 6.53], [-6.63, 4.54, 6.74], [-4.73, 2.26, 9.0], [-6.63, 0.55, 9.22], [-4.73, 4.04, 12.05], [-6.62, 2.34, 12.31], [-4.73, 0.05, 14.54], [-6.62, 1.75, 14.81], [-4.73, 2.82, 17.5], [-6.62, 4.52, 17.77], [-4.73, 2.23, 20.0], [-6.62, 0.53, 20.26], [-4.73, 4.04, 22.95], [-6.62, 2.34, 23.22], [-4.73, 0.05, 25.45], [-6.62, 1.75, 25.71], [-4.76, 2.89, 28.56], [-6.64, 0.0, 28.63], [-4.79, 2.34, 31.08], [-6.64, 0.51, 31.28], [-7.53, 2.44, 50.23], [-2.49, 2.43, 51.07], [-3.22, 0.15, 49.68], [-6.11, 0.15, 49.58], [-7.04, 0.16, 46.92], [-2.27, 0.16, 46.99], [-3.22, 2.45, 45.69], [-6.03, 2.44, 45.69], [-7.01, 2.45, 43.07], [-2.25, 2.45, 43.07], [-3.22, 0.16, 41.78], [-6.03, 0.16, 41.79], [-7.01, 0.16, 39.17], [-2.25, 0.16, 39.17], [-3.2, 2.44, 37.83], [-6.0, 2.45, 37.98], [-6.95, 2.48, 35.37], [-2.18, 2.34, 35.19], [-3.23, 0.02, 33.97], [-5.95, 0.2, 34.23]], "relaxed_positions_A": [[-0.95, 2.82, 6.53], [-2.84, 4.54, 6.74], [-0.95, 2.26, 9.0], [-2.84, 0.55, 9.22], [-0.95, 4.04, 12.05], [-2.84, 2.34, 12.31], [-0.95, 0.05, 14.54], [-2.84, 1.75, 14.81], [-0.95, 2.82, 17.5], [-2.84, 4.52, 17.77], [-0.95, 2.23, 20.0], [-2.84, 0.53, 20.26], [-0.95, 4.04, 22.95], [-2.84, 2.34, 23.22], [-0.95, 0.05, 25.45], [-2.84, 1.75, 25.71], [-0.93, 2.86, 28.6], [-2.84, 0.02, 28.91], [-0.92, 2.35, 31.15], [-2.84, 0.75, 31.28], [-4.74, 2.82, 6.53], [-6.63, 4.54, 6.74], [-4.73, 2.26, 9.0], [-6.63, 0.55, 9.22], [-4.73, 4.04, 12.05], [-6.62, 2.34, 12.31], [-4.73, 0.05, 14.54], [-6.62, 1.75, 14.81], [-4.73, 2.82, 17.5], [-6.62, 4.52, 17.77], [-4.73, 2.23, 20.0], [-6.62, 0.53, 20.26], [-4.73, 4.04, 22.95], [-6.62, 2.34, 23.22], [-4.73, 0.05, 25.45], [-6.62, 1.75, 25.71], [-4.75, 2.87, 28.55], [-6.63, -0.0, 28.6], [-4.79, 2.33, 31.08], [-6.63, 0.5, 31.25], [-7.53, 2.44, 50.24], [-2.48, 2.43, 51.08], [-3.22, 0.15, 49.69], [-6.11, 0.15, 49.59], [-7.04, 0.16, 46.93], [-2.27, 0.16, 47.0], [-3.22, 2.45, 45.7], [-6.03, 2.45, 45.7], [-7.01, 2.45, 43.08], [-2.25, 2.45, 43.08], [-3.22, 0.16, 41.8], [-6.03, 0.16, 41.8], [-7.01, 0.16, 39.18], [-2.25, 0.16, 39.18], [-3.2, 2.44, 37.85], [-6.0, 2.45, 37.96], [-6.95, 2.48, 35.35], [-2.19, 2.36, 35.19], [-3.25, 0.05, 34.0], [-5.99, 0.2, 34.17]], "largest_force_eV_per_A": 0.036}, "notes_on_the_results": {"warnings": ["The calculated cell of GeSe differs in shape from its measured one by over 5%, so the fit and the strains may not be the real crystal's."]}, "run_times": ["structure search with the learned potential PET-MAD and D3 (60 atoms): 130 s on 16 vCPUs (AMD EPYC).", "r²SCAN+rVV10 potentials and edges of a bulk crystal in our DFT code, 2 runs (4 to 8 atoms): 7 to 13 s each on 16 vCPUs (AMD EPYC).", "HSE06 band edges of a bulk crystal in our DFT code, 2 runs (4 to 8 atoms): 10 to 11 s each on 16 vCPUs (AMD EPYC).", "r²SCAN+rVV10 relaxation of a slab in our DFT code, 3 runs (20 to 60 atoms): 19 to 133 s each on 16 vCPUs (AMD EPYC, Intel Xeon).", "r²SCAN+rVV10 single point of a slab in our DFT code, 3 runs (20 to 60 atoms): 14 to 107 s each on 16 vCPUs (AMD EPYC, Intel Xeon)."]}